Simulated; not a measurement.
{"formula": "HgCd7Te8", "space_group": "F-43m", "property": "a calculation that gave no result", "of": {"calculation": "a search for hops in a learned potential", "settings": {"ion": "Te", "by": "interstitial"}}, "method": {"name": "a search for hops in a learned potential, for the crystal as relaxed in r²SCAN+rVV10", "program": "UPET 0.3.1, and the DFT code"}, "notes": ["The remaining notes are on the crystal's structure and ground state.", "Without spin–orbit coupling, a narrow gap in r²SCAN+rVV10 of a compound of Sb, Te, Hg or Tl can be too wide as well as too narrow.", "With spin–orbit coupling a gap in r²SCAN+rVV10 is usually too narrow, so it needn't be nearer the real one than the gap without."], "caution": "The crystal's structure or ground state is in some doubt; see the notes after the results.", "structure": {"cell": {"a": 13.037}, "sites": [["Hg", "4a", 0, 0, 0], ["Cd", "4b", 0.5, 0.5, 0.5], ["Cd", "24g", 0.0003, 0.25, 0.25], ["Te", "16e", 0.375, 0.375, 0.375], ["Te", "16e", 0.8747, 0.8747, 0.8747]], "relaxed_in": "r²SCAN+rVV10", "starting_structure": "an ordered model of a disordered alloy, made by putting other elements into a structure from the Materials Project or the Crystallography Open Database and relaxing it with the learned potential PET-OMat"}, "ground_state": {"method": "r²SCAN+rVV10", "program": "dft", "energy_above_hull_meV_per_atom": 2, "magnetic_order": "none"}, "notes_on_the_results": {"notes": ["No barrier is given for interstitial Te, since the search in the learned potential failed to reach the saddle of a hop that may decide the barrier, and a second search, in PET-OMat, gave no sound path either. So DFT had no sound path to calculate. The search ran in the learned potential PET-MAD, in a supercell of 64 atoms that repeats every 13.0 Å, with the crystal's lattice held. The interstitial and its saddles were then relaxed again in a cell of 256 atoms (22.6 Å), whose energies are given. The potential has no notion of charge. The interstitial can rest in several forms. Form A is a pair of Te atoms 2.81 Å apart that share one Te2 site. Form B, which is 0.05 eV higher, is a pair of Te atoms 2.79 Å apart that share one Te1 site. Form C, which is 0.07 eV higher, is a pair of Te atoms 2.79 Å apart that share one Te1 site. Form D, which is 0.05 eV higher, is at (0.00, 0.00, 0.15), with 1 Hg at 2.68 Å and 4 Cd at 3.49 to 3.74 Å. Energies are counted from the interstitial's lowest form. The interstitial's lowest hops are one from form A to form A, in which 3 atoms move together, by 2.04, 1.57 and 1.57 Å, with its saddle at 0.19 eV; one from form B to form B, in which 3 atoms move together, by 1.78, 1.45 and 1.45 Å, at 0.21 eV; one from form B to form B, in which 3 atoms move together, by 1.85, 1.48 and 1.48 Å, at 0.23 eV; one from form A to form A, of 2.02 Å along ⟨110⟩, at 0.23 eV; one from form A to form C, in which 3 atoms move together, by 2.33, 1.45 and 1.38 Å, at 0.26 eV. Of 33 candidate hops, 16 were followed to a saddle, and 7 of those proved to be several hops in a row. As the potential relaxes them, without DFT, the hops that it followed to a saddle cross the crystal along ⟨110⟩ at 0.23 eV, which is at best an upper limit. That figure doesn't count as a value. Halfway along, and roughly relaxed by the potential in the smaller cell, 2 hops whose saddles weren't reached lie at 0.17 eV and 0.22 eV. The search broke down there, so that is no result. The search was then repeated with PET-OMat as the potential. As the potential relaxes them, without DFT, the hops that it followed to a saddle cross the crystal along ⟨110⟩ at 0.17 eV. That figure doesn't count as a value. As the potential relaxes it, a form of the interstitial has equivalent places 0.5 Å apart, which the search counts as one. No saddle was sought for the step between them, so if the path needs that step, the barrier may be higher. Every barrier, place, length and energy here, but the perfect crystal's, comes from structures that the learned potential relaxed and DFT didn't. Fixed settings of the search for hops, unless a run says otherwise: BFGS relaxes the defect's forms to 0.015 eV/Å or for 150 steps, whichever comes first. A band starts with 5 to 9 images between its ends, and has springs of 1 eV/Å² and the improved tangent. FIRE moves it to 0.3 eV/Å or for 25 steps, and then, with its top image climbing and looser limits for the others, to 0.04 eV/Å or for 80 steps. A band that passes a resting place is split there. A top image that hasn't settled is then moved on its own, by BFGS. A hop is given up if its ends relax to other places, if over 0.12 eV/Å is left on its top image, or if an atom jumps over 2.2 Å between images. In a larger cell BFGS relaxes each form and saddle to 0.01 eV/Å or for 110 steps, with a saddle kept from moving along its band. Any band still running 120 minutes into the search is stopped, and so is any relaxation at 180 minutes. Within one search, any second potential only recalculates the energies, with no atom moved, and its figures aren't given here.", "The remaining notes are on the crystal's structure and ground state.", "The ground state's band edges weren't searched for again with spin–orbit coupling, so its gap with that may be too wide."]}, "run_times": {"this_calculation": ["The learned potential PET-MAD, relaxations and nudged elastic bands for an interstitial's hops (65 atoms, at least 16 paths, minima and saddles relaxed again with 257 atoms): 10 min on 16 vCPUs (Intel Xeon).", "The learned potential PET-OMat, relaxations and nudged elastic bands for an interstitial's hops (65 atoms, at least 16 paths, minima and saddles relaxed again with 257 atoms): 19 min on 16 vCPUs (AMD EPYC).", "Together these used 7.7 vCPU-hours."]}}